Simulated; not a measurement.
{"pair": "He–Mo", "atomic_numbers": [2, 42], "series": ["Short-range repulsion between He and another atom", "Short-range repulsion between Mo and another atom"], "about": "The energy of two neutral atoms as they're pushed together, over that of the separate atoms in the same method. It sets how an ion scatters and slows in plasma etching, sputtering and implantation. Each value is that of the lowest electronic state found with the nuclei at rest. A real collision can be too fast to stay in that state, and can eject electrons, and in a solid the neighbours change the last few eV.", "method": "All-electron calculations in PySCF, spin-unrestricted, with scalar relativity (spin-free X2C), Gaussian nuclei, density fitting and no spin–orbit coupling. The basis is Dyall's uncontracted all-electron triple-zeta one, to which we added even-tempered diffuse functions, and d and f functions in its gaps. It has no counterpoise correction. Of the functionals, r²SCAN is the main one, and only ωB97M-V has a term for dispersion.", "search": "At each distance r²SCAN searched the spins and the numbers of filled σ, π, δ and φ orbitals, in the like double-zeta basis, with real orbitals and the symmetry C2v. It moved one electron at a time, tried the neighbouring distances' configurations and orbitals, and tried opposite spins on the two atoms. The other methods ranked up to twelve of its configurations within 2 eV of its lowest, in that basis. Its own lowest few and each of theirs were then run in the triple-zeta basis, where each method gives its lowest. They all start from r²SCAN's orbitals, so they can miss a state that it puts higher or lacks, as where Hartree–Fock would part the two spins further, or slide into another of the same symmetry. No solution's stability was tested, so one may be a saddle point, and too high. For each free atom, up to eight within 2 eV were run in every method. A d-block atom was also run from every high-spin filling of its s and d orbitals, and of their hybrids. Under about 100 eV, Hartree–Fock then made a like search of its own for the pair, and gives the lower of its two results. MP2 and CCSD(T) weren't run on that search's states.", "correlated_methods": "CCSD(T) is unrestricted MP2 in the triple-zeta basis, plus the difference between CCSD(T) and MP2 in the double-zeta one, without its highest empty orbitals. For the pair it's the lowest over the configurations that are lowest in r²SCAN, ωB97M-V or MP2. A run with an amplitude over 0.6 has broken down, and isn't counted, for the pair or for an atom. CCSD(T) also needs the same Hartree–Fock determinant in both bases. So under 100 eV it isn't given where a jump in the difference between their MP2 correlation energies suggests otherwise, as at about 0.2% of points. MP2 and CCSD(T) correlate the outer 34 of the 44 electrons, and are given only at distances where a gap still lies between those and the rest. In MP2 tests of four heavy pairs that freeze shallow shells, that raised the repulsion by up to 4% at 20 to 110 eV, and by up to 16% at a few eV.", "formulas": "ZBL, Kr–C and Molière aren't calculations of this pair. They're the general screened Coulomb formulas that simulators of sputtering and implantation use, with the last two on Firsov's screening length, as in SDTrimSP's manual (Mutzke et al., report IPP 2019-02).", "numerical_checks": "A sample of 89 pairs was searched again, about twice as widely. Atoms with open d shells are the hardest to search, and there is one such atom in 39 of those pairs, and two in 14. Of the sample's 1845 distances, the second search was over 0.05 eV lower at 5 (at worst by 0.08 eV, for Mg–La at 2.2 Å, or 4% of its energy of 2.11 eV), and the first at 4 (at worst by 0.12 eV, for Br–Zr at 2 Å, or 7.1% of its energy of -1.67 eV). At 24 test geometries of 12 pairs, a much finer grid, exact integrals on the same density, and dropping fewer nearly dependent functions each moved r²SCAN's repulsion by at most 0.004 eV, and at most 0.7%.", "lab_check": "This sort of pair hasn't been checked against measurements, which we have only for pairs of noble gases. Pairs of noble gases missed our check against 26 curves of 14 pairs, which were fitted to the scattering of fast beams between 1954 and 1974, and mostly come from one review (Leonas, Sov. Phys. Usp. 15, 266 (1973)). At the middles of those curves, from 0.4 to 78 eV, r²SCAN's closest approach is off by a mean 5.4% (the mark was 5%, the signed mean is +3.7% and the worst 13%), CCSD(T)'s by 5.4% and the ZBL formula's by 9.7%. In its changes between pairs, of a mean 0.61 Å, r²SCAN is off by 21% (the mark was a third), with the right sign in 219 of the 222 over 0.1 Å.", "free_atoms_in_r²SCAN": {"He": {"spin": 0, "highest_filled_level_eV": -16.54}, "Mo": {"spin": 6, "highest_filled_level_eV": -4.82}}, "energies_eV": [{"distance_Å": 0.07, "r²SCAN": 9956.7, "LDA": 9954.7, "PBE0": 9955.7, "ωB97M-V": 9956.1, "Hartree–Fock": 9958.9, "MP2": 9956.1, "CCSD(T)": 9956.3, "ZBL": 10286.7, "Kr–C": 10272.4, "Molière": 9780.9}, {"distance_Å": 0.1, "r²SCAN": 5813.5, "LDA": 5810.9, "PBE0": 5812.4, "ωB97M-V": 5812.8, "Hartree–Fock": 5815.6, "MP2": 5812.7, "CCSD(T)": 5812.9, "ZBL": 6019.0, "Kr–C": 5968.8, "Molière": 5701.4}, {"distance_Å": 0.125, "r²SCAN": 4023.9, "LDA": 4021.6, "PBE0": 4022.9, "ωB97M-V": 4023.2, "Hartree–Fock": 4025.9, "MP2": 4023.0, "CCSD(T)": 4023.2, "ZBL": 4194.2, "Kr–C": 4141.0, "Molière": 3963.0}, {"distance_Å": 0.15, "r²SCAN": 2915.6, "LDA": 2913.6, "PBE0": 2914.7, "ωB97M-V": 2914.9, "Hartree–Fock": 2917.5, "MP2": 2914.6, "CCSD(T)": 2914.8, "ZBL": 3067.3, "Kr–C": 3021.3, "Molière": 2895.7}, {"distance_Å": 0.2, "r²SCAN": 1699.6, "LDA": 1697.5, "PBE0": 1698.8, "ωB97M-V": 1698.9, "Hartree–Fock": 1701.6, "MP2": 1698.6, "CCSD(T)": 1698.8, "ZBL": 1800.9, "Kr–C": 1775.6, "Molière": 1710.3}, {"distance_Å": 0.25, "r²SCAN": 1102.4, "LDA": 1099.9, "PBE0": 1101.6, "ωB97M-V": 1101.8, "Hartree–Fock": 1104.9, "MP2": 1101.6, "CCSD(T)": 1101.9, "ZBL": 1146.3, "Kr–C": 1137.0, "Molière": 1107.7}, {"distance_Å": 0.3, "r²SCAN": 763.8, "LDA": 760.9, "PBE0": 763.1, "ωB97M-V": 763.3, "Hartree–Fock": 766.8, "MP2": 763.2, "CCSD(T)": 763.5, "ZBL": 769.9, "Kr–C": 769.8, "Molière": 764.2}, {"distance_Å": 0.35, "r²SCAN": 545.2, "LDA": 542.6, "PBE0": 544.6, "ωB97M-V": 544.8, "Hartree–Fock": 548.2, "MP2": 544.8, "CCSD(T)": 545.1, "ZBL": 537.7, "Kr–C": 541.9, "Molière": 551.8}, {"distance_Å": 0.4, "r²SCAN": 394.3, "LDA": 391.8, "PBE0": 393.8, "ωB97M-V": 393.6, "Hartree–Fock": 397.0, "MP2": 393.9, "CCSD(T)": 394.0, "ZBL": 387.2, "Kr–C": 392.8, "Molière": 412.0}, {"distance_Å": 0.45, "r²SCAN": 288.3, "LDA": 285.9, "PBE0": 287.7, "ωB97M-V": 287.3, "Hartree–Fock": 290.6, "MP2": 287.7, "CCSD(T)": 287.8, "ZBL": 285.8, "Kr–C": 291.3, "Molière": 315.4}, {"distance_Å": 0.5, "r²SCAN": 213.4, "LDA": 211.3, "PBE0": 212.8, "ωB97M-V": 212.4, "Hartree–Fock": 215.7, "MP2": 212.8, "CCSD(T)": 212.8, "ZBL": 215.3, "Kr–C": 220.2, "Molière": 246.2}, {"distance_Å": 0.6, "r²SCAN": 122.1, "LDA": 120.2, "PBE0": 121.6, "ωB97M-V": 121.2, "Hartree–Fock": 124.3, "MP2": 121.5, "CCSD(T)": 121.5, "ZBL": 128.4, "Kr–C": 131.5, "Molière": 156.3}, {"distance_Å": 0.7, "r²SCAN": 73.99, "LDA": 72.02, "PBE0": 73.45, "ωB97M-V": 73.11, "Hartree–Fock": 76.09, "MP2": 73.3, "CCSD(T)": 73.2, "ZBL": 80.5, "Kr–C": 82.4, "Molière": 103.1}, {"distance_Å": 0.8, "r²SCAN": 46.89, "LDA": 44.95, "PBE0": 46.4, "ωB97M-V": 46.12, "Hartree–Fock": 48.92, "MP2": 46.32, "CCSD(T)": 46.23, "ZBL": 52.44, "Kr–C": 53.57, "Molière": 69.67}, {"distance_Å": 0.9, "r²SCAN": 30.49, "LDA": 28.77, "PBE0": 30.15, "ωB97M-V": 30.01, "Hartree–Fock": 32.27, "MP2": 30.27, "CCSD(T)": 30.15, "ZBL": 35.18, "Kr–C": 35.87, "Molière": 47.95}, {"distance_Å": 1.0, "r²SCAN": 20.01, "LDA": 18.51, "PBE0": 19.69, "ωB97M-V": 19.72, "Hartree–Fock": 21.59, "MP2": 19.84, "CCSD(T)": 19.84, "ZBL": 24.16, "Kr–C": 24.59, "Molière": 33.45}, {"distance_Å": 1.1, "r²SCAN": 13.25, "LDA": 11.84, "PBE0": 12.95, "ωB97M-V": 12.84, "Hartree–Fock": 14.57, "MP2": 13.1, "CCSD(T)": 12.96, "ZBL": 16.91, "Kr–C": 17.17, "Molière": 23.58}, {"distance_Å": 1.2, "r²SCAN": 8.918, "LDA": 7.608, "PBE0": 8.631, "ωB97M-V": 8.399, "Hartree–Fock": 9.953, "MP2": 8.779, "CCSD(T)": 8.53, "ZBL": 12.03, "Kr–C": 12.18, "Molière": 16.77}, {"distance_Å": 1.3, "r²SCAN": 6.193, "LDA": 4.98, "PBE0": 5.921, "ωB97M-V": 5.573, "Hartree–Fock": 6.758, "MP2": 6.041, "CCSD(T)": 5.714, "ZBL": 8.682, "Kr–C": 8.744, "Molière": 12.01}, {"distance_Å": 1.4, "r²SCAN": 4.353, "LDA": 3.365, "PBE0": 4.211, "ωB97M-V": 3.808, "Hartree–Fock": 4.63, "MP2": 4.247, "CCSD(T)": 3.963, "ZBL": 6.345, "Kr–C": 6.341, "Molière": 8.648}, {"distance_Å": 1.5, "r²SCAN": 2.99, "LDA": 2.401, "PBE0": 2.938, "ωB97M-V": 2.72, "Hartree–Fock": 3.225, "MP2": 2.91, "CCSD(T)": 2.897, "ZBL": 4.692, "Kr–C": 4.635, "Molière": 6.262}, {"distance_Å": 1.6, "r²SCAN": 2.093, "LDA": 1.65, "PBE0": 2.06, "ωB97M-V": 2.046, "Hartree–Fock": 2.296, "MP2": 2.041, "CCSD(T)": 2.041, "ZBL": 3.506, "Kr–C": 3.412, "Molière": 4.554}, {"distance_Å": 1.8, "r²SCAN": 1.096, "LDA": 0.784, "PBE0": 1.09, "ωB97M-V": 1.074, "Hartree–Fock": 1.258, "MP2": 1.094, "CCSD(T)": 1.084, "ZBL": 2.016, "Kr–C": 1.878, "Molière": 2.436}, {"distance_Å": 2.0, "r²SCAN": 0.626, "LDA": 0.405, "PBE0": 0.634, "ωB97M-V": 0.63, "Hartree–Fock": 0.761, "MP2": 0.652, "CCSD(T)": 0.639, "ZBL": 1.201, "Kr–C": 1.051, "Molière": 1.32}, {"distance_Å": 2.2, "r²SCAN": 0.38, "LDA": 0.221, "PBE0": 0.392, "ωB97M-V": 0.403, "Hartree–Fock": 0.493, "MP2": 0.413, "CCSD(T)": 0.401, "ZBL": 0.737, "Kr–C": 0.595, "Molière": 0.722}, {"distance_Å": 2.4, "r²SCAN": 0.238, "LDA": 0.12, "PBE0": 0.25, "ωB97M-V": 0.272, "Hartree–Fock": 0.329, "MP2": 0.266, "CCSD(T)": 0.257, "ZBL": 0.464, "Kr–C": 0.34, "Molière": 0.398}, {"distance_Å": 2.6, "r²SCAN": 0.15, "LDA": 0.061, "PBE0": 0.16, "ωB97M-V": 0.188, "Hartree–Fock": 0.221, "MP2": 0.169, "CCSD(T)": 0.164, "ZBL": 0.299, "Kr–C": 0.196, "Molière": 0.221}, {"distance_Å": 2.8, "r²SCAN": 0.094, "LDA": 0.027, "PBE0": 0.101, "ωB97M-V": 0.13, "Hartree–Fock": 0.148, "MP2": 0.106, "CCSD(T)": 0.103, "ZBL": 0.196, "Kr–C": 0.114, "Molière": 0.124}, {"distance_Å": 3.0, "r²SCAN": 0.058, "LDA": 0.007, "PBE0": 0.063, "ωB97M-V": 0.089, "Hartree–Fock": 0.098, "MP2": 0.064, "CCSD(T)": 0.063, "ZBL": 0.131, "Kr–C": 0.066, "Molière": 0.069}], "closest_approach": {"about": "The turning point of a head-on collision with that energy in the centre-of-mass frame, by interpolating each method's energies.", "values": [{"energy_eV": 1, "distance_Å": {"r²SCAN": 1.831, "LDA": 1.732, "PBE0": 1.83, "ωB97M-V": 1.825, "Hartree–Fock": 1.887, "MP2": 1.832, "CCSD(T)": 1.829, "ZBL": 2.074, "Kr–C": 2.017, "Molière": 2.092}, "formulas'_errors_in_%_of_r²SCAN's_distance": {"ZBL": 13.2, "Kr–C": 10.2, "Molière": 14.2}, "of_the_methods_but_Hartree–Fock": {"spread_in_%_of_r²SCAN's_distance": 5.5, "against_ZBL": "all stop the atoms closer together"}}, {"energy_eV": 3, "distance_Å": {"r²SCAN": 1.499, "LDA": 1.433, "PBE0": 1.494, "ωB97M-V": 1.469, "Hartree–Fock": 1.521, "MP2": 1.492, "CCSD(T)": 1.489, "ZBL": 1.655, "Kr–C": 1.643, "Molière": 1.733}, "formulas'_errors_in_%_of_r²SCAN's_distance": {"ZBL": 10.4, "Kr–C": 9.6, "Molière": 15.6}, "of_the_methods_but_Hartree–Fock": {"spread_in_%_of_r²SCAN's_distance": 4.4, "against_ZBL": "all stop the atoms closer together"}}, {"energy_eV": 10, "distance_Å": {"r²SCAN": 1.17, "LDA": 1.138, "PBE0": 1.163, "ωB97M-V": 1.159, "Hartree–Fock": 1.199, "MP2": 1.167, "CCSD(T)": 1.162, "ZBL": 1.256, "Kr–C": 1.259, "Molière": 1.356}, "formulas'_errors_in_%_of_r²SCAN's_distance": {"ZBL": 7.3, "Kr–C": 7.6, "Molière": 15.8}, "of_the_methods_but_Hartree–Fock": {"spread_in_%_of_r²SCAN's_distance": 2.8, "against_ZBL": "all stop the atoms closer together"}}, {"energy_eV": 30, "distance_Å": {"r²SCAN": 0.904, "LDA": 0.891, "PBE0": 0.901, "ωB97M-V": 0.9, "Hartree–Fock": 0.918, "MP2": 0.902, "CCSD(T)": 0.901, "ZBL": 0.942, "Kr–C": 0.947, "Molière": 1.031}, "formulas'_errors_in_%_of_r²SCAN's_distance": {"ZBL": 4.2, "Kr–C": 4.7, "Molière": 14.1}, "of_the_methods_but_Hartree–Fock": {"spread_in_%_of_r²SCAN's_distance": 1.5, "against_ZBL": "all stop the atoms closer together"}}, {"energy_eV": 100, "distance_Å": {"r²SCAN": 0.639, "LDA": 0.635, "PBE0": 0.638, "ωB97M-V": 0.637, "Hartree–Fock": 0.643, "MP2": 0.637, "CCSD(T)": 0.637, "ZBL": 0.652, "Kr–C": 0.658, "Molière": 0.707}, "formulas'_errors_in_%_of_r²SCAN's_distance": {"ZBL": 2.1, "Kr–C": 2.9, "Molière": 10.8}, "of_the_methods_but_Hartree–Fock": {"spread_in_%_of_r²SCAN's_distance": 0.6, "against_ZBL": "all stop the atoms closer together"}}, {"energy_eV": 300, "distance_Å": {"r²SCAN": 0.4435, "LDA": 0.4422, "PBE0": 0.4432, "ωB97M-V": 0.443, "Hartree–Fock": 0.4448, "MP2": 0.4432, "CCSD(T)": 0.4432, "ZBL": 0.4418, "Kr–C": 0.4449, "Molière": 0.4599}, "formulas'_errors_in_%_of_r²SCAN's_distance": {"ZBL": -0.4, "Kr–C": 0.3, "Molière": 3.7}, "of_the_methods_but_Hartree–Fock": {"spread_in_%_of_r²SCAN's_distance": 0.3, "against_ZBL": "all stop the atoms farther apart"}}, {"energy_eV": 1000, "distance_Å": {"r²SCAN": 0.2626, "LDA": 0.2623, "PBE0": 0.2625, "ωB97M-V": 0.2626, "Hartree–Fock": 0.263, "MP2": 0.2625, "CCSD(T)": 0.2626, "ZBL": 0.2665, "Kr–C": 0.2658, "Molière": 0.2631}, "formulas'_errors_in_%_of_r²SCAN's_distance": {"ZBL": 1.5, "Kr–C": 1.2, "Molière": 0.2}, "of_the_methods_but_Hartree–Fock": {"spread_in_%_of_r²SCAN's_distance": 0.1, "against_ZBL": "all stop the atoms closer together"}}, {"energy_eV": 3000, "distance_Å": {"r²SCAN": 0.1477, "LDA": 0.1476, "PBE0": 0.1476, "ωB97M-V": 0.1476, "Hartree–Fock": 0.1477, "MP2": 0.1476, "CCSD(T)": 0.1476, "ZBL": 0.1519, "Kr–C": 0.1506, "Molière": 0.147}, "formulas'_errors_in_%_of_r²SCAN's_distance": {"ZBL": 2.9, "Kr–C": 2.0, "Molière": -0.4}, "of_the_methods_but_Hartree–Fock": {"spread_in_%_of_r²SCAN's_distance": 0.0, "against_ZBL": "all stop the atoms closer together"}}]}, "momentum_transfer_cross_section": {"about": "The classical scattering integral of 1 − cos θ over the impact area, at that energy in the centre-of-mass frame, by our own quadrature. A calculated curve counts only where it's positive, so the pair's attraction is left out. The nuclear stopping is the energy that the moving atom loses to one at rest, integrated over the impact area, and so is that area times half its loss in a head-on collision. It's for the elements' mean masses, and leaves out electronic stopping.", "values": [{"energy_eV": 100, "area_Å²": {"r²SCAN": 1.61, "LDA": 1.59, "PBE0": 1.61, "ωB97M-V": 1.6, "Hartree–Fock": 1.65, "MP2": 1.61, "CCSD(T)": 1.6, "ZBL": 1.71, "Kr–C": 1.74, "Molière": 2.05}, "formulas'_errors_in_%_of_r²SCAN's_area": {"ZBL": 5.9, "Kr–C": 7.5, "Molière": 26.7}, "nuclear_stopping": {"He on Mo": {"energy_in_the_laboratory_eV": 104, "eV_Å²": {"r²SCAN": 12.9, "ZBL": 13.7}}, "Mo on He": {"energy_in_the_laboratory_eV": 2497, "eV_Å²": {"r²SCAN": 310.0, "ZBL": 328.0}}}}, {"energy_eV": 300, "area_Å²": {"r²SCAN": 0.813, "LDA": 0.807, "PBE0": 0.811, "ωB97M-V": 0.81, "Hartree–Fock": 0.82, "MP2": 0.811, "CCSD(T)": 0.811, "ZBL": 0.824, "Kr–C": 0.838, "Molière": 0.936}, "formulas'_errors_in_%_of_r²SCAN's_area": {"ZBL": 1.4, "Kr–C": 3.1, "Molière": 15.2}, "nuclear_stopping": {"He on Mo": {"energy_in_the_laboratory_eV": 313, "eV_Å²": {"r²SCAN": 19.5, "ZBL": 19.8}}, "Mo on He": {"energy_in_the_laboratory_eV": 7492, "eV_Å²": {"r²SCAN": 468.0, "ZBL": 475.0}}}}, {"energy_eV": 1000, "area_Å²": {"r²SCAN": 0.325, "LDA": 0.324, "PBE0": 0.325, "ωB97M-V": 0.325, "Hartree–Fock": 0.326, "MP2": 0.325, "CCSD(T)": 0.325, "ZBL": 0.324, "Kr–C": 0.326, "Molière": 0.333}, "formulas'_errors_in_%_of_r²SCAN's_area": {"ZBL": -0.2, "Kr–C": 0.3, "Molière": 2.4}, "nuclear_stopping": {"He on Mo": {"energy_in_the_laboratory_eV": 1042, "eV_Å²": {"r²SCAN": 26.0, "ZBL": 26.0}}, "Mo on He": {"energy_in_the_laboratory_eV": 24972, "eV_Å²": {"r²SCAN": 624.0, "ZBL": 623.0}}}}, {"energy_eV": 3000, "area_Å²": {"r²SCAN": 0.113, "LDA": 0.112, "PBE0": 0.113, "ωB97M-V": 0.113, "Hartree–Fock": 0.113, "MP2": 0.112, "CCSD(T)": 0.113, "ZBL": 0.118, "Kr–C": 0.116, "Molière": 0.113}, "formulas'_errors_in_%_of_r²SCAN's_area": {"ZBL": 4.6, "Kr–C": 3.4, "Molière": 0.3}, "nuclear_stopping": {"He on Mo": {"energy_in_the_laboratory_eV": 3125, "eV_Å²": {"r²SCAN": 27.0, "ZBL": 28.3}}, "Mo on He": {"energy_in_the_laboratory_eV": 74916, "eV_Å²": {"r²SCAN": 648.0, "ZBL": 678.0}}}}]}, "electronic_states": {"about": "In r²SCAN. The screening is the energy as a share of the bare nuclei's repulsion. The spin is the excess of electrons with one spin over those with the other, or 2S. Where S² is well over S(S + 1), the determinant mixes several spin states, and its spin needn't be the true ground state's. Other methods' spins are given where their lowest configuration's differs. A dipole is positive if the second atom's end is. The next configuration's energy is over the lowest's, and is given only where one that was run lies within 1 eV. It has to differ in its numbers of σ, π, δ or φ electrons, or of doubly filled orbitals.", "values": [{"distance_Å": 0.07, "screening": 0.576, "electrons": "19 σ, 19 π, 6 δ", "spin": 4, "S²": 6.0, "highest_filled_level_eV": -4.34, "dipole_D": 0.37, "next_configuration_eV": 0.29, "starts_tried": 21}, {"distance_Å": 0.1, "screening": 0.481, "electrons": "19 σ, 19 π, 6 δ", "spin": 4, "S²": 6.0, "highest_filled_level_eV": -4.26, "dipole_D": 0.29, "next_configuration_eV": 0.49, "starts_tried": 16}, {"distance_Å": 0.125, "screening": 0.416, "electrons": "19 σ, 19 π, 6 δ", "spin": 4, "S²": 6.0, "highest_filled_level_eV": -4.27, "dipole_D": 0.3, "next_configuration_eV": 0.56, "starts_tried": 16}, {"distance_Å": 0.15, "screening": 0.362, "electrons": "19 σ, 19 π, 6 δ", "spin": 4, "S²": 6.0, "highest_filled_level_eV": -4.31, "dipole_D": 0.33, "next_configuration_eV": 0.58, "starts_tried": 16}, {"distance_Å": 0.2, "screening": 0.281, "electrons": "19 σ, 19 π, 6 δ", "spin": 4, "S²": 6.0, "highest_filled_level_eV": -4.44, "dipole_D": 0.37, "next_configuration_eV": 0.63, "starts_tried": 16}, {"distance_Å": 0.25, "screening": 0.228, "electrons": "19 σ, 19 π, 6 δ", "spin": 4, "S²": 6.0, "highest_filled_level_eV": -4.47, "dipole_D": 0.41, "spin_in_other_methods": {"ωB97M-V": 2}, "next_configuration_eV": 0.6, "starts_tried": 16}, {"distance_Å": 0.3, "screening": 0.189, "electrons": "19 σ, 19 π, 6 δ", "spin": 4, "S²": 6.0, "highest_filled_level_eV": -4.35, "dipole_D": 0.5, "next_configuration_eV": 0.66, "starts_tried": 16}, {"distance_Å": 0.35, "screening": 0.158, "electrons": "19 σ, 19 π, 6 δ", "spin": 4, "S²": 6.0, "highest_filled_level_eV": -4.2, "dipole_D": 0.6, "next_configuration_eV": 0.5, "starts_tried": 17}, {"distance_Å": 0.4, "screening": 0.13, "electrons": "19 σ, 19 π, 6 δ", "spin": 4, "S²": 6.0, "highest_filled_level_eV": -4.14, "dipole_D": 0.71, "spin_in_other_methods": {"LDA": 2, "ωB97M-V": 2, "CCSD(T)": 2}, "next_configuration_eV": 0.17, "starts_tried": 22}, {"distance_Å": 0.45, "screening": 0.107, "electrons": "19 σ, 20 π, 5 δ", "spin": 2, "S²": 2.0, "highest_filled_level_eV": -4.46, "dipole_D": 0.61, "spin_in_other_methods": {"Hartree–Fock": 4}, "next_configuration_eV": 0.09, "starts_tried": 21}, {"distance_Å": 0.5, "screening": 0.0882, "electrons": "19 σ, 20 π, 5 δ", "spin": 2, "S²": 2.0, "highest_filled_level_eV": -4.4, "dipole_D": 0.72, "spin_in_other_methods": {"Hartree–Fock": 4}, "next_configuration_eV": 0.27, "starts_tried": 21}, {"distance_Å": 0.6, "screening": 0.0606, "electrons": "19 σ, 20 π, 5 δ", "spin": 2, "S²": 2.01, "highest_filled_level_eV": -4.16, "dipole_D": 0.93, "spin_in_other_methods": {"Hartree–Fock": 4}, "next_configuration_eV": 0.41, "starts_tried": 22}, {"distance_Å": 0.7, "screening": 0.0428, "electrons": "19 σ, 20 π, 5 δ", "spin": 2, "S²": 2.01, "highest_filled_level_eV": -4.11, "dipole_D": 1.08, "spin_in_other_methods": {"LDA": 0, "ωB97M-V": 0, "Hartree–Fock": 4, "MP2": 0, "CCSD(T)": 0}, "next_configuration_eV": 0.34, "starts_tried": 22}, {"distance_Å": 0.8, "screening": 0.031, "electrons": "19 σ, 20 π, 5 δ", "spin": 2, "S²": 2.01, "highest_filled_level_eV": -4.13, "dipole_D": 1.14, "spin_in_other_methods": {"LDA": 0, "ωB97M-V": 0, "Hartree–Fock": 4, "MP2": 0, "CCSD(T)": 0}, "next_configuration_eV": 0.13, "starts_tried": 21}, {"distance_Å": 0.9, "screening": 0.0227, "electrons": "19 σ, 19 π, 6 δ", "spin": 4, "S²": 6.01, "highest_filled_level_eV": -3.52, "dipole_D": 1.13, "spin_in_other_methods": {"LDA": 2, "ωB97M-V": 2, "MP2": 0, "CCSD(T)": 0}, "next_configuration_eV": 0.14, "starts_tried": 21}, {"distance_Å": 1.0, "screening": 0.0165, "electrons": "19 σ, 19 π, 6 δ", "spin": 4, "S²": 6.0, "highest_filled_level_eV": -3.32, "dipole_D": 1.02, "next_configuration_eV": 0.34, "starts_tried": 20}, {"distance_Å": 1.1, "screening": 0.012, "electrons": "19 σ, 19 π, 6 δ", "spin": 4, "S²": 6.0, "highest_filled_level_eV": -3.13, "dipole_D": 0.88, "next_configuration_eV": 0.22, "starts_tried": 20}, {"distance_Å": 1.2, "screening": 0.00885, "electrons": "19 σ, 19 π, 6 δ", "spin": 4, "S²": 6.0, "highest_filled_level_eV": -2.96, "dipole_D": 0.74, "next_configuration_eV": 0.11, "starts_tried": 19}, {"distance_Å": 1.3, "screening": 0.00666, "electrons": "19 σ, 19 π, 6 δ", "spin": 4, "S²": 6.0, "highest_filled_level_eV": -2.83, "dipole_D": 0.59, "spin_in_other_methods": {"Hartree–Fock": 6}, "next_configuration_eV": 0.02, "starts_tried": 22}, {"distance_Å": 1.4, "screening": 0.00504, "electrons": "20 σ, 18 π, 6 δ", "spin": 6, "S²": 12.0, "highest_filled_level_eV": -3.04, "dipole_D": -3.3, "spin_in_other_methods": {"LDA": 4, "PBE0": 4, "ωB97M-V": 4, "CCSD(T)": 4}, "next_configuration_eV": 0.11, "starts_tried": 17}, {"distance_Å": 1.5, "screening": 0.00371, "electrons": "20 σ, 18 π, 6 δ", "spin": 6, "S²": 12.0, "highest_filled_level_eV": -3.18, "dipole_D": -3.14, "spin_in_other_methods": {"LDA": 4, "ωB97M-V": 4, "CCSD(T)": 4}, "next_configuration_eV": 0.42, "starts_tried": 13}, {"distance_Å": 1.6, "screening": 0.00277, "electrons": "20 σ, 18 π, 6 δ", "spin": 6, "S²": 12.0, "highest_filled_level_eV": -3.33, "dipole_D": -2.92, "next_configuration_eV": 0.68, "starts_tried": 15}, {"distance_Å": 1.8, "screening": 0.00163, "electrons": "20 σ, 18 π, 6 δ", "spin": 6, "S²": 12.0, "highest_filled_level_eV": -3.65, "dipole_D": -2.42, "starts_tried": 16}, {"distance_Å": 2.0, "screening": 0.00104, "electrons": "20 σ, 18 π, 6 δ", "spin": 6, "S²": 12.0, "highest_filled_level_eV": -3.95, "dipole_D": -1.93, "starts_tried": 16}, {"distance_Å": 2.2, "screening": 0.000692, "electrons": "20 σ, 18 π, 6 δ", "spin": 6, "S²": 12.0, "highest_filled_level_eV": -4.2, "dipole_D": -1.49, "starts_tried": 14}, {"distance_Å": 2.4, "screening": 0.000472, "electrons": "20 σ, 18 π, 6 δ", "spin": 6, "S²": 12.0, "highest_filled_level_eV": -4.4, "dipole_D": -1.12, "starts_tried": 14}, {"distance_Å": 2.6, "screening": 0.000322, "electrons": "20 σ, 18 π, 6 δ", "spin": 6, "S²": 12.0, "highest_filled_level_eV": -4.54, "dipole_D": -0.82, "starts_tried": 14}, {"distance_Å": 2.8, "screening": 0.000217, "electrons": "20 σ, 18 π, 6 δ", "spin": 6, "S²": 12.0, "highest_filled_level_eV": -4.64, "dipole_D": -0.59, "starts_tried": 13}, {"distance_Å": 3.0, "screening": 0.000143, "electrons": "20 σ, 18 π, 6 δ", "spin": 6, "S²": 12.0, "highest_filled_level_eV": -4.71, "dipole_D": -0.42, "starts_tried": 13}]}, "convergence_with_the_basis": [{"distance_Å": 0.15, "r²SCAN_eV": {"double_zeta": 2919.8, "triple_zeta": 2915.6, "quadruple_zeta": 2914.8}, "triple_over_quadruple_in_%": 0.0}, {"distance_Å": 0.45, "r²SCAN_eV": {"double_zeta": 289.2, "triple_zeta": 288.3, "quadruple_zeta": 287.8}, "triple_over_quadruple_in_%": 0.2}, {"distance_Å": 0.9, "r²SCAN_eV": {"double_zeta": 30.83, "triple_zeta": 30.49, "quadruple_zeta": 30.41}, "triple_over_quadruple_in_%": 0.2}, {"distance_Å": 1.5, "r²SCAN_eV": {"double_zeta": 3.001, "triple_zeta": 2.99, "quadruple_zeta": 2.986}, "triple_over_quadruple_in_%": 0.2}], "against_VASP": {"about": "How close VASP's PAW files can come. These are other runs than those above: r²SCAN without spin and with Fermi smearing of 0.3 eV, for the pair and its atoms, so that both codes treat spin and occupations alike. The values are free energies. VASP had its PBE-made files, a cubic box of 11 Å and the stated cutoff. Its error is against PySCF with all electrons, and includes those of its frozen cores, its overlapping spheres, its cutoff and its box, and that of PySCF's basis. The box's reached 3.5% in tests with Cs, at 3 eV. VASP's error is given as a percentage only where the all-electron repulsion is over 3 eV. A null is a run that didn't converge or finish, as VASP's may not where its spheres overlap far.", "values": [{"distance_Å": 0.5, "all_electrons_eV": 209.7, "VASP_eV": {"He and Mo at 400 eV": 136.0, "He and Mo_pv at 400 eV": 235.9, "He_GW and Mo_sv_GW at 900 eV": 222.2}, "error_in_%": {"He and Mo at 400 eV": -35.2, "He and Mo_pv at 400 eV": 12.5, "He_GW and Mo_sv_GW at 900 eV": 5.9}}, {"distance_Å": 0.6, "all_electrons_eV": 118.4, "VASP_eV": {"He and Mo at 400 eV": 87.85, "He and Mo_pv at 400 eV": 145.4, "He_GW and Mo_sv_GW at 900 eV": 126.8}, "error_in_%": {"He and Mo at 400 eV": -25.8, "He and Mo_pv at 400 eV": 22.8, "He_GW and Mo_sv_GW at 900 eV": 7.1}}, {"distance_Å": 0.7, "all_electrons_eV": 70.17, "VASP_eV": {"He and Mo at 400 eV": 58.19, "He and Mo_pv at 400 eV": 87.86, "He_GW and Mo_sv_GW at 900 eV": 75.17}, "error_in_%": {"He and Mo at 400 eV": -17.1, "He and Mo_pv at 400 eV": 25.2, "He_GW and Mo_sv_GW at 900 eV": 7.1}}, {"distance_Å": 0.8, "all_electrons_eV": 43.11, "VASP_eV": {"He and Mo at 400 eV": 39.26, "He and Mo_pv at 400 eV": 51.22, "He_GW and Mo_sv_GW at 900 eV": 45.35}, "error_in_%": {"He and Mo at 400 eV": -8.9, "He and Mo_pv at 400 eV": 18.8, "He_GW and Mo_sv_GW at 900 eV": 5.2}}, {"distance_Å": 0.9, "all_electrons_eV": 26.92, "VASP_eV": {"He and Mo at 400 eV": 26.3, "He and Mo_pv at 400 eV": 28.86, "He_GW and Mo_sv_GW at 900 eV": 27.62}, "error_in_%": {"He and Mo at 400 eV": -2.3, "He and Mo_pv at 400 eV": 7.2, "He_GW and Mo_sv_GW at 900 eV": 2.6}}, {"distance_Å": 1.0, "all_electrons_eV": 16.77, "VASP_eV": {"He and Mo at 400 eV": 16.99, "He and Mo_pv at 400 eV": 16.1, "He_GW and Mo_sv_GW at 900 eV": 16.92}, "error_in_%": {"He and Mo at 400 eV": 1.3, "He and Mo_pv at 400 eV": -4.0, "He_GW and Mo_sv_GW at 900 eV": 0.9}}, {"distance_Å": 1.1, "all_electrons_eV": 10.29, "VASP_eV": {"He and Mo at 400 eV": 10.5, "He and Mo_pv at 400 eV": 9.198, "He_GW and Mo_sv_GW at 900 eV": 10.32}, "error_in_%": {"He and Mo at 400 eV": 2.0, "He and Mo_pv at 400 eV": -10.6, "He_GW and Mo_sv_GW at 900 eV": 0.3}}, {"distance_Å": 1.2, "all_electrons_eV": 6.156, "VASP_eV": {"He and Mo at 400 eV": 6.275, "He and Mo_pv at 400 eV": 5.472, "He_GW and Mo_sv_GW at 900 eV": 6.171}, "error_in_%": {"He and Mo at 400 eV": 1.9, "He and Mo_pv at 400 eV": -11.1, "He_GW and Mo_sv_GW at 900 eV": 0.2}}, {"distance_Å": 1.3, "all_electrons_eV": 3.567, "VASP_eV": {"He and Mo at 400 eV": 3.682, "He and Mo_pv at 400 eV": 3.315, "He_GW and Mo_sv_GW at 900 eV": 3.583}, "error_in_%": {"He and Mo at 400 eV": 3.2, "He and Mo_pv at 400 eV": -7.0, "He_GW and Mo_sv_GW at 900 eV": 0.5}}, {"distance_Å": 1.4, "all_electrons_eV": 1.987, "VASP_eV": {"He and Mo at 400 eV": 2.107, "He and Mo_pv at 400 eV": 1.952, "He_GW and Mo_sv_GW at 900 eV": 1.998}}, {"distance_Å": 1.5, "all_electrons_eV": 1.057, "VASP_eV": {"He and Mo at 400 eV": 1.144, "He and Mo_pv at 400 eV": 1.079, "He_GW and Mo_sv_GW at 900 eV": 1.061}}, {"distance_Å": 1.6, "all_electrons_eV": 0.534, "VASP_eV": {"He and Mo at 400 eV": 0.577, "He and Mo_pv at 400 eV": 0.556, "He_GW and Mo_sv_GW at 900 eV": 0.534}}]}, "run_times": ["a free atom's levels in PySCF, in r²SCAN and then Hartree–Fock, to choose its frozen core, 2 runs (1 atoms): 2 to 10 s each on 16 vCPUs (AMD EPYC).", "all-electron runs of a free atom in PySCF: a search of its configurations in r²SCAN, and then LDA, PBE0, ωB97M-V, Hartree–Fock, MP2 and CCSD(T), 2 runs (1 atoms): 6 to 337 s each on 16 vCPUs (AMD EPYC).", "all-electron runs of the pair at each distance in PySCF: a search of its configurations in r²SCAN, and then LDA, PBE0, ωB97M-V, Hartree–Fock, MP2 and CCSD(T) (2 atoms): 3,058 s on 16 vCPUs (AMD EPYC).", "a search of the pair's configurations, in all-electron Hartree–Fock in PySCF (2 atoms): 281 s on 16 vCPUs (AMD EPYC).", "all-electron runs of a free atom in PySCF, from each high-spin filling of its s and d orbitals: r²SCAN, LDA, PBE0, ωB97M-V, Hartree–Fock, MP2 and CCSD(T) (1 atoms): 201 s on 16 vCPUs (AMD EPYC).", "a wider search of the pair's configurations, in all-electron r²SCAN in PySCF (2 atoms): 420 s on 16 vCPUs (AMD EPYC).", "all-electron r²SCAN single points without spin in PySCF, of the pair and its atoms (2 atoms): 45 s on 16 vCPUs (AMD EPYC)."]}